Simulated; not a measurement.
{"formula": "AgPb4O4Cl", "space_group": "P4/n", "property": "large polarons", "method": {"name": "r²SCAN+rVV10, by Fröhlich's model and Feynman's solution of it, from the band masses, the Born charges and the vibrations at Γ, with the response to a field in r²SCAN", "program": "dft", "known_error": "In our tests on six simple semiconductors and halides, the electrons' coupling lay within 20% of the value that follows from measurements in five (listed by Devreese, arXiv:cond-mat/0004497) and was half of it in CuCl (whose measured phonon we took from memory), and holes, edges of d or f bands and compounds of Pb, Bi or Po weren't tested."}, "notes": ["Spin–orbit coupling is left out. Where an edge is made of the levels of Pb, other than s levels, it can change that carrier's mass severalfold, and the other values change with the mass.", "Masses are in electron masses, at the polar phonons' energy from each band edge, and α is the Fröhlich coupling. The model leaves out short-range forces, which can trap a carrier whatever its α.", "Here k is in the reciprocal vectors of the cell that is given.", "The remaining notes are on the crystal's structure and ground state.", "r²SCAN+rVV10 puts Cu's and Ag's filled d levels too high, so such a compound's gap is typically 0.8 to 1.5 eV too narrow, and can close.", "With spin–orbit coupling a gap in r²SCAN+rVV10 is usually too narrow, so it needn't be nearer the real one than the gap without."], "values": {"electron_frohlich_coupling": 1.59, "electron_polaron_binding_meV": 67, "electron_polaron_mass_m_e": 0.83, "hole_frohlich_coupling": 2.09, "hole_polaron_binding_meV": 88, "hole_polaron_mass_m_e": 1.4, "mean_longitudinal_polar_phonon_meV": 41}, "structure": {"origin_choice": 2, "cell": {"a": 8.156, "c": 6.251}, "sites": [["Ag", "2c", 0.25, 0.25, 0.0873], ["Pb", "8g", 0.063, 0.603, 0.2357], ["O", "8g", 0.0069, 0.8412, 0.081], ["Cl", "2c", 0.25, 0.25, 0.4943]], "relaxed_in": "r²SCAN+rVV10", "starting_structure": "a measured one from the Crystallography Open Database"}, "ground_state": {"method": "r²SCAN+rVV10", "program": "dft", "energy_above_hull_meV_per_atom": 11, "magnetic_order": "none"}, "notes_on_the_results": {"notes": ["ε∞ is 5.33 and ε₀ is 12.4, and 1/ε∞ − 1/ε₀, as a mean over directions, is 0.106. The longitudinal polar modes that screen most lie between 14 and 64 meV. One mean stands for them only roughly.", "Electrons, at a point near k = (0.16, 0.44, 0.5): the conductivity mass is 0.61, and α uses ⟨√m⟩² = 0.62. Summed over the polar modes, α is 1.59, and with a mean phonon of 41 meV the length √(ħ/2mω) is 12.2 Å. The polaron is bound by 66.7 meV, and its mass is 0.83. Another valley at Z, 0.14 eV further from the gap, is left out.", "Holes, at Γ: the conductivity mass is 0.81, and α uses ⟨√m⟩² = 1.0. Summed over the polar modes, α is 2.09, and with a mean phonon of 41 meV the length √(ħ/2mω) is 9.6 Å. The polaron is bound by 88.1 meV, and its mass is 1.4. With the band's anisotropy, the coupling is taken to add to the polaron's mass as α = 2.61 would in a round band. By direction and band, the masses run from about 0.35 to 2.1 or more, so one mass stands for them only roughly."]}, "run_times": {"this_property": ["r²SCAN+rVV10 finite-difference Γ-point phonons with their ground state (20 atoms, 48 k-points): 1.7 min on 16 vCPUs (AMD EPYC).", "r²SCAN DFPT permittivity and Born charges with their ground state (20 atoms, 48 k-points, further k-points of its own for the field's response): 18 s on 16 vCPUs (AMD EPYC).", "r²SCAN+rVV10 single point with band energies, 2 runs (20 atoms, 24 k-points): 13 s (bands at 49 k-points) and 43 s (bands at 197 k-points) on 16 vCPUs (Intel Xeon).", "r²SCAN+rVV10 single point with band energies, 3 runs (20 atoms, 24 k-points, bands at 3 k-points): 16 to 26 s each on 4 vCPUs (Intel Xeon), summing to 61 s.", "Together these used 50 vCPU-minutes."]}}